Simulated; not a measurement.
{"formula": "Ta2V0.75Co0.25O6", "space_group": "P4_2/mnm", "property": "random alloy", "of": {"alloy": "Ta2V1-xCoxO6", "x": 0.25}, "method": {"name": "r²SCAN+U (U = 1 eV on V and 2.3 eV on Co) on a special quasirandom cell of 108 atoms, at 0 K and without the entropy of mixing; the gap is HSE06's without spin–orbit coupling, from that cell's highest filled level to its lowest empty one", "program": "The DFT code, and icet 4.0 for the arrangement", "known_error": "In our tests on 44 magnetic insulators of 3d metals, HSE06 missed the measured gap, mostly an edge of absorption, by 0.7 eV on average, and was usually too wide."}, "notes": ["The gap is that of one small arrangement, whose outermost levels may lie on a few atoms, so it can differ in a larger cell.", "In our tests two codes' mixing energies differed by up to 1.3 meV per atom, which here would be 0.06 eV in the interaction parameter.", "r²SCAN+U can choose the wrong magnetic order for an end member, or give one to a crystal that really has none.", "The cell holds only 3 Co atoms, so it is a rough stand-in for a random alloy.", "The distances are means over each shared site's 6 nearest atoms.", "The formation energy is relative to bcc Ta, V's fitted energy, Co's fitted energy and O₂'s fitted energy."], "caution": "Some of these results are doubtful; see the notes after them.", "values": {"band_gap_eV": 1.59, "mixing_energy_meV_per_atom": 0.0, "interaction_parameter_eV_per_shared_site": 0.002, "formation_energy_eV_per_atom": -2.978, "net_spin_moment_μB_per_atom": 0.0, "mean_sizes_of_spin_moments_in_atomic_spheres_μB": {"V": 2.14, "Co": 2.63}, "density_g_per_cm3": 8.15, "volume_Å3_per_atom": 11.57, "volume_above_vegards_law_percent": 0.0, "mean_nearest_neighbour_distances_Å": {"V–O": 2.12, "Co–O": 2.12}}, "structure": {"cell": {"a": 4.771, "c": 9.15}, "sites": [["Ta", "4e", 0, 0, 0.3307], [{"V": 0.75, "Co": 0.25}, "2a", 0, 0, 0], ["O", "4f", 0.3125, 0.3125, 0], ["O", "8j", 0.2952, 0.2952, 0.3233]], "relaxed_in": "r²SCAN+U", "starting_structure": "one between the relaxed Ta2VO6 and CoTa2O6, both begun in the structure of Ta2VO6, which is a measured one from the Crystallography Open Database"}, "ground_state": {"method": "r²SCAN+U", "program": "dft", "energy_above_hull_meV_per_atom": 9}, "notes_on_the_results": {"notes": ["Among measured and predicted phases the hull is of Ta2O5 (C2/c), TaVO4 (I4_1md), Ta2VO6 (P4_2/mnm) and Co, and lies 9 meV per atom below the end members in this structure, from which the mixing energy is taken.", "The cell's spins were started in the antiferromagnetic order that was found for Ta2VO6, with its ions' orbitals filled as in the end members. No other start was tried, so a lower state may exist, and a real alloy's spins may be disordered. The mixing energy is taken from each end member's own lowest state, which for CoTa2O6 is antiferromagnetic.", "The structure is the supercell's average, in Ta2VO6's symmetry, and the atoms lie up to 0.02 Å from its sites. A learned potential took the relaxation's first steps, and DFT finished it.", "The lowest calculated mixture of competing phases rests on the fitted energy of Co, with which that metal's compounds are usually off by 0.1 eV for each of its atoms, and seldom by over 0.3. Alloys and other metal-rich compounds of Co are left out in r²SCAN+U, and one of them might lower the mixture."]}, "run_times": {"this_property": ["r²SCAN+U single point, 7 runs (18 atoms): from 8 s (100 k-points, light settings) to 17 s (192 k-points, spin-polarised) on 4 vCPUs (AMD EPYC), summing to 82 s.", "r²SCAN+U single point, 6 runs (spin-polarised): from 8 s (18 atoms, 256 k-points) to 27 s (36 atoms, 64 k-points, light settings) on 16 vCPUs (AMD EPYC), summing to 93 s.", "r²SCAN+U relaxation (18 atoms, 100 k-points, spin-polarised, 6 steps): 11 s on 16 vCPUs (AMD EPYC).", "r²SCAN+U single point with band energies, 3 runs (36 atoms, spin-polarised): from 20 s (32 k-points, bands at 14 k-points) to 72 s (96 k-points, bands at 61 k-points) on 16 vCPUs (AMD EPYC), summing to 2.4 min.", "r²SCAN+U+SOC single point with band energies (36 atoms, 32 k-points, bands at 14 k-points): 4.9 min on 16 vCPUs (AMD EPYC).", "The learned potential PET-OMat, first guess at the structure, which DFT may not use (18 atoms): 10 s on 4 vCPUs (AMD EPYC).", "r²SCAN+U single point, 11 runs: from 8 s (18 atoms, 75 k-points, light settings) to 37 s (36 atoms, 32 k-points, spin-polarised, light settings) on 4 vCPUs (AMD EPYC), summing to 3.4 min.", "r²SCAN+U single point, 5 runs (spin-polarised): from 14 s (36 atoms, 32 k-points, light settings) to 11 min (108 atoms, 45 k-points) on 16 vCPUs (AMD EPYC), summing to 12 min.", "r²SCAN+U search for the lowest filling of the orbitals, 2 runs (spin-polarised, light settings): 31 s (36 atoms, 12 k-points) and 93 s (18 atoms, 18 k-points) on 4 vCPUs (AMD EPYC).", "r²SCAN+U relaxation, 2 runs (spin-polarised): 14 s (18 atoms, 75 k-points, 5 steps) and 7.5 min (108 atoms, 18 k-points, 6 steps) on 16 vCPUs (AMD EPYC).", "r²SCAN+U single point with band energies, 4 runs (spin-polarised): from 61 s (36 atoms, 96 k-points, bands at 29 k-points) to 21 min (108 atoms, 45 k-points, bands at 87 k-points) on 16 vCPUs (AMD EPYC), summing to 37 min.", "The learned potential PET-OMat, relaxations of the shaken end members, with the choice of their supercell (108 atoms): 59 s on 4 vCPUs (AMD EPYC).", "icet and the learned potential PET-OMat, search for a special quasirandom structure, and its relaxation to start DFT from (108 atoms): 59 s on 4 vCPUs (AMD EPYC).", "HSE06 single point with band energies (108 atoms, 8 k-points, bands at 3 k-points, spin-polarised): 13 min on 32 vCPUs (AMD EPYC).", "Together these used 25 vCPU-hours.", "Of these, the runs added for a random alloy's supercell (methods run: r²SCAN+U, a learned potential, HSE06) used 24 vCPU-hours.", "A calculation may also rest on runs that weren't added for it.", "Its runs, timed or not, include those on its pure end members."]}}